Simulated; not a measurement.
{"formula": "MgCr3O9", "space_group": "Cc", "property": "surface energy and band edges", "of": {"face": "(1 1 1)", "terminations": ["O, with O at 0.32 Å, O at 0.47 Å and O at 1.39 Å beneath it as cut", "2 O, with CrO at 1.36 Å beneath it as cut"]}, "method": {"name": "r²SCAN+U (U = 1 eV on Cr) on a slab", "program": "dft"}, "notes": ["The cut isn't flat, but goes round some atoms.", "The cut breaks 4.2 Mg–O (2.06 to 2.12 Å) and 1.1 Cr–O (1.75 Å) bonds per nm², for the two new faces together.", "The slab's two sides differ, so its energy and stress are their means, and any pair of numbers is in the order of the terminations.", "With a U, the d or f electrons at a face may have several states, and no other was sought.", "The slab is bare and stoichiometric. A learned potential (PET-OMat) chose its cut.", "The remaining notes are on the crystal's structure and ground state.", "r²SCAN+U can choose the wrong magnetic order, or give one to a crystal that really has none."], "caution": "Some of these results are doubtful; see the notes after them.", "values": {"mean_surface_energy_J_per_m2": null, "ionisation_energy_eV": null, "electron_affinity_eV": null}, "structure": {"cell": {"a": 14.083, "b": 6.936, "c": 10.163, "beta": 126.91}, "sites": [["Mg", "4a", 0, 0.2337, 0], ["Cr", "4a", 0.1297, 0.4167, 0.8209], ["Cr", "4a", 0.2606, 0.0494, 0.7687], ["Cr", "4a", 0.3686, 0.3981, 0.6799], ["O", "4a", 0.0296, 0.342, 0.8394], ["O", "4a", 0.0873, 0.4638, 0.1574], ["O", "4a", 0.1438, 0.0447, 0.1061], ["O", "4a", 0.2301, 0.4429, 0.4925], ["O", "4a", 0.2238, 0.2151, 0.8529], ["O", "4a", 0.3397, 0.1154, 0.4012], ["O", "4a", 0.3443, 0.1567, 0.7219], ["O", "4a", 0.3878, 0.4639, 0.3212], ["O", "4a", 0.4733, 0.3916, 0.659]], "relaxed_in": "r²SCAN+U (U = 1 eV on Cr)", "starting_structure": "a calculated one from the Alexandria database", "slab": {"atoms": 130, "thickness_A": 21.0, "surface_cell": {"a": 7.85, "b": 12.3, "gamma": 78.7}}}, "ground_state": {"method": "r²SCAN+U", "program": "dft", "energy_above_hull_meV_per_atom": 113, "magnetic_order": "antiferromagnetic"}, "notes_on_the_results": {"notes": ["Those differ slightly, which adds to the error of any difference between the runs, and can by itself fail a check.", "As cut, the slab has an electric field inside, from a polar cut or from charge that passes between its sides, and it wasn't relaxed. Another termination of this face needn't have one. Such a field tilts a slab's levels, and makes its energy depend on its thickness. So its figures are unreliable, and none is given as a value.", "The remaining notes are on the crystal's structure and ground state.", "In our tests on oxides of tetravalent or pentavalent Cr, so narrow a gap in r²SCAN with a U was typically a quarter of HSE06's. So it may be several times too narrow, though the only one that we could set against measurement was too wide."], "on_the_method": {"known_error": "None applies, since it gives no value."}}, "run_times": {"this_property": ["The learned potential PET-OMat, first guess at the structure, which DFT may not use (26 atoms): 19 s on 4 vCPUs (Intel Xeon).", "The learned potential PET-OMat, screening and relaxations of candidate slabs, 5 runs: from 2.8 min (at most 96 atoms, 1 face) to 11 min (at most 96 atoms, 12 faces) on 16 vCPUs, summing to 26 min.", "r²SCAN+U single point, 11 runs (spin-polarised): from 28 s (26 atoms, 108 k-points) to 13 min (130 atoms, 12 k-points, cell with vacuum) on 16 vCPUs, summing to 38 min.", "r²SCAN+U relaxation in a fixed cell, 5 runs (spin-polarised): from 1.7 min (26 atoms, 108 k-points, 8 steps) to 17 min (130 atoms, 6 k-points, cell with vacuum, 10 steps) on 16 vCPUs, summing to 28 min.", "r²SCAN+U single point, 4 runs (130 atoms, spin-polarised, cell with vacuum): from 2.6 h to 3.7 h (both of those: 12 k-points) on 32 vCPUs, summing to 13 h.", "r²SCAN+U single point, out of memory (130 atoms, 35 k-points, spin-polarised, cell with vacuum): 24 s on 32 vCPUs (Intel Xeon).", "r²SCAN+U single point with band energies, 3 runs (spin-polarised): from 9 s (26 atoms, 18 k-points, bands at 1 k-point) to 15 min (130 atoms, 12 k-points, bands at 17 k-points, cell with vacuum) on 16 vCPUs, summing to 16 min.", "HSE06 single point (26 atoms, 18 k-points, spin-polarised): 64 s on 16 vCPUs (Intel Xeon).", "HSE06 single point (78 atoms, 6 k-points, spin-polarised, cell with vacuum): 5.8 h on 32 vCPUs (Intel Xeon).", "r²SCAN+U single point, with its SCF unconverged (130 atoms, 12 k-points, spin-polarised, cell with vacuum): 2.4 h on 32 vCPUs (Intel Xeon).", "Together these used 704 vCPU-hours.", "These runs were for 5 cuts of its faces together."]}}